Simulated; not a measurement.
{"material": "amorphous Si₂₄Ta₁₉Al₆Te₅₁ oxide", "family": "optical oxide films and glasses", "design": {"base": "Te", "second": "Ta", "second_percent": 19, "third": "Si", "third_percent": 24, "fourth": "Al", "fourth_percent": 6}, "nominal_atomic_percent": {"Al": 1.96, "O": 67.37, "Si": 7.83, "Ta": 6.2, "Te": 16.64}, "method": "The learned potential PET-MAD-S 1.6 cooled 6 melts of about 101 atoms (starting temperature 3000 to 3700 K) at 66 to 81 K/ps, with its pressure corrected to DFT's, to 45% of their starting temperature, and then to 300 K in a few ps. r²SCAN+rVV10 then relaxed each glass's atoms and volume at 0 K. Springs kept the hot anions from pairing. So fast a quench leaves more disorder than a real glass has, and the composition may really crystallise or unmix. VASP then calculated the cells in r²SCAN+rVV10 at one k-point, without spin. A cell counts as relaxed if no force is over 0.15 eV/Å. A learned potential proposes how the ions follow a strain or a field, and directions in which it slides are pinned. That can leave one cell's modulus a fifth too high. The moduli are Voigt's averages, an upper bound. Neighbours are counted within 1.32 times the cation's usual distance to its three nearest anions, and their means are over the cations. The mean bond length averages each kind of bond's median. The formation energy is from the elements' crystals and molecules, whose runs had their own cutoff and k-meshes, with no correction. The electrons' responses are plain r²SCAN's. The spectrum is of independent electrons on a finer mesh, with the empty bands raised by HSE06's shift. Tauc's line is fitted where α is 30,000 to 200,000 per cm, and no gap is given where it ends well below the cells' lowest transitions. The index is at 633 nm, from ε∞ in a finite field, with that spectrum's dispersion.", "check_against_measurements": {"summary": "Against measurements on dense films and bulk glasses of oxides and oxynitrides, this method's mean error, and its root-mean-square error in a change, were: density 1% low and 5% (45 cases); Young's modulus 18% low and 21% (29 cases); index 1% high and 3% (34 cases); dielectric constant κ 3% low and 37% (76 cases); Tauc gap 13% low and 23% (31 cases, and 1 with no value). Over amorphous materials of all sorts, they were 1% high and 2% for 50 bond lengths, and 1% high and 13% for 53 coordination numbers. No formation energy or thermal conductivity was compared.", "properties": {"density": {"bar": "met", "least_change_taken_as_resolved": "12%"}, "Young's modulus": {"bar": "missed, with an error in a change of 21% (23% among films), against a bar of 11% and 64% for predicting no change", "least_change_taken_as_resolved": "26%"}, "refractive index": {"bar": "missed, with an error in a change of 4.1% among films, against a bar of 3.5% and 19% for predicting no change", "least_change_taken_as_resolved": "7%"}, "dielectric constant κ": {"bar": "missed, with an error in a change of 37% (45% among films), against a bar of 15% and 90% for predicting no change", "least_change_taken_as_resolved": "57%"}, "Tauc gap": {"bar": "missed, with an error in a change of 23%, against a bar of 9% and 39% for predicting no change", "least_change_taken_as_resolved": "26%"}, "mean bond length": {"bar": "missed, with an error in a change of 2.7% among films, against a bar of 2% and 22% for predicting no change", "least_change_taken_as_resolved": "4%"}, "mean coordination number": {"bar": "missed, with an error in a change of 13% (15% among films), against a bar of 10% and 69% for predicting no change", "least_change_taken_as_resolved": "17%"}}}, "density_g_per_cm3": {"mean": 5.087, "standard_error": 0.086, "cells": 6}, "youngs_modulus_gpa": {"mean": 56.027, "standard_error": 3.426, "cells": 6}, "refractive_index": {"mean": 1.944, "standard_error": 0.015, "cells": 4}, "static_dielectric_constant": {"mean": 13.227, "standard_error": 0.412, "cells": 4}, "tauc_gap_ev": {"mean": 3.885, "standard_error": 0.077, "cells": 4}, "mean_coordination": {"mean": 4.299, "standard_error": 0.077, "cells": 6}, "mean_bond_length_angstrom": {"mean": 1.866, "standard_error": 0.008, "cells": 6}, "formation_energy_ev_per_atom": {"mean": -2.04, "standard_error": 0.003, "cells": 6}, "reuss_lower_bound_on_youngs_modulus_gpa": 42.057, "neighbours": {"Al": {"O": {"number": 4.273, "median_distance_angstrom": 1.772}}, "O": {"Al": {"number": 0.115, "median_distance_angstrom": 1.772}, "Si": {"number": 0.472, "median_distance_angstrom": 1.627}, "Ta": {"number": 0.528, "median_distance_angstrom": 1.974}, "Te": {"number": 0.966, "median_distance_angstrom": 1.935}}, "Si": {"O": {"number": 4.0, "median_distance_angstrom": 1.627}}, "Ta": {"O": {"number": 5.811, "median_distance_angstrom": 1.974}}, "Te": {"O": {"number": 3.891, "median_distance_angstrom": 1.935}}}, "spectrum": {"note": "Near and below the gap it includes the defect states that so fast a quench leaves.", "photon_energy_ev": [2.9, 3.4, 3.9, 4.4, 4.9, 5.4, 5.9, 6.4, 6.9], "epsilon_2": [0.0, 0.0, 0.009, 0.236, 0.977, 2.0, 3.215, 3.954, 4.263]}, "notes_on_the_results": {"remarks": ["HSE06's highest filled and lowest empty levels at Γ, which may be a defect's, lie 4.33, 3.80, 4.27, 4.02 eV apart in the cells. It puts the six levels on each side of the gap 0.94 eV further apart, on average, than r²SCAN does.", "Tauc's line is fitted to the cells' mean r²SCAN spectrum of independent electrons, raised by that much, where α is 30,000 to 200,000 cm⁻¹. α first reaches 10,000 cm⁻¹ at 4.30 eV and 100,000 cm⁻¹ at 4.90 eV.", "The cells' own indices are 1.936, 1.968, 1.903, 1.969, and those cells' mean density is 5.022 g/cm³."]}, "run_times": ["melt and quench on the learned potential PET-MAD-S 1.6 (with VASP's single points, to correct its pressure), 6 runs (98 to 102 atoms): 6,123 to 10,176 s each on 4 vCPUs (AMD EPYC).", "r²SCAN+rVV10 relaxation in VASP, 6 runs (98 to 102 atoms): 331 to 1,507 s each on 16 vCPUs (AMD EPYC, Intel Xeon).", "r²SCAN response to a field in VASP, 4 runs (98 to 101 atoms): 1,233 to 1,684 s each on 16 vCPUs (AMD EPYC, Intel Xeon).", "r²SCAN+rVV10 force constants in VASP, 4 runs (98 to 101 atoms): 408 to 590 s each on 16 vCPUs (AMD EPYC, Intel Xeon).", "r²SCAN+rVV10 elastic constants in VASP, 6 runs (98 to 102 atoms): 682 to 1,332 s each on 16 vCPUs (AMD EPYC, Intel Xeon).", "HSE06 levels in VASP, 4 runs (98 to 101 atoms): 145 to 277 s each on 16 vCPUs (AMD EPYC, Intel Xeon).", "r²SCAN optical spectrum in VASP, 4 runs (98 to 101 atoms): 392 to 757 s each on 16 vCPUs (AMD EPYC, Intel Xeon)."]}